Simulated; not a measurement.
{"formula": "AuCl5", "space_group": "Cmcm", "property": "band gap", "method": {"name": "HSE06, without phonons or spin–orbit coupling, but for the values that name the coupling", "program": "dft", "known_error": "In our one test on a compound with trivalent Cu, Ag or Au, the mixed-valent AgO, HSE06's gap was a few tenths of an eV narrower than the measured one, though it often overstates other metals' gaps between d levels."}, "notes": ["The change that spin–orbit coupling makes to the gap is from HSE06 made self-consistent with it.", "Coordinates of k are in the reciprocal axes of the conventional cell.", "The remaining notes are on the crystal's structure and ground state.", "DFT overbinds the Cl₃⁻ ion. In our test of the free ion, Cl⁻ and Cl₂ bind by 1.07 eV in CCSD(T), but by 1.50 in r²SCAN and 1.29 in HSE06. So a crystal that holds it can seem more stable than it is, by about that difference for each ion. In our tests on three salts of Br₃⁻ and I₃⁻, which are measured from the solid halogens, r²SCAN and HSE06 differed by under 0.1 eV, against 0.6 to 0.7 for those of F₃⁻."], "structure": {"cell": {"a": 7.637, "b": 7.601, "c": 11.152}, "sites": [["Au", "4c", 0, 0.2822, 0.25], ["Cl", "4a", 0, 0, 0], ["Cl", "8f", 0, 0.2918, 0.0435], ["Cl", "8g", 0.2, 0.7725, 0.25]], "relaxed_in": "r²SCAN+rVV10", "starting_structure": "a calculated one from the Open Quantum Materials Database"}, "values": {"band_gap_eV": 1.83, "gap_type": "direct", "valence_top_at": "zone-boundary point k = (1, 0, 0)", "conduction_bottom_at": "zone-boundary point k = (1, 0, 0)", "least_direct_gap_eV": 1.83, "band_gap_with_spin_orbit_eV": 1.89, "least_direct_gap_with_spin_orbit_eV": 1.89}, "ground_state": {"method": "r²SCAN+rVV10", "program": "dft", "energy_above_hull_meV_per_atom": 65, "band_gap_eV": 0.87, "band_gap_with_spin_orbit_eV": 0.91, "magnetic_order": "none"}, "notes_on_the_results": {"notes": ["The conduction bands are as low at a point near k = (0, 0.8, 0), to within 0.01 eV.", "In hindsight, the test on AgO probably shows no error of HSE06's.", "The remaining notes are on the crystal's structure and ground state.", "The crystal's relaxation began in space group Cmc2_1 with 12 atoms in the primitive cell, and ended within 0.03 Å of the higher symmetry of space group Cmcm."]}, "run_times": {"this_property": ["HSE06 single point with band energies, 2 runs (12 atoms): 13 s (16 k-points, bands at 1 k-point) and 20 s (75 k-points, bands at 4 k-points) on 16 vCPUs.", "HSE06+SOC single point with band energies (12 atoms, 16 k-points, bands at 1 k-point): 1.9 min on 16 vCPUs (Intel Xeon).", "Together these used 38 vCPU-minutes."]}}